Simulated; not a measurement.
{"formula": "Cu2Al2Se3S", "space_group": "C2", "property": "point defect", "of": {"defect": "S on Se's site", "site": ["Se", "4c", 0.2502, 0.7341, 0.7502]}, "method": {"name": "HSE06 supercell at one k-point, with the atoms held where r²SCAN left them after a search in PBEsol, and corrected for its size", "program": "VASP 6.6.1, with our DFT code for the band gap and the permittivities, and pydefect 0.10.1 for the correction", "known_error": "This sort of defect wasn't checked systematically, but donors' levels deeper than 0.1 eV were 0.3 eV from measured ones on average, and anion vacancies' 0.5 eV."}, "notes": ["An electron that might trap itself beside it wasn't sought. Only the nearest neighbours are listed, so longer bonds may be left out.", "The remaining notes are on the crystal's structure and ground state.", "r²SCAN puts Cu's and Ag's filled d levels too high, so such a compound's gap is typically 0.6 to 1.1 eV too narrow, and can close."], "caution": "Some of these results are doubtful; see the notes after them.", "structure": {"cell": {"a": 12.183, "b": 5.52, "c": 5.516, "beta": 116.53}, "sites": [["Cu", "4c", 0.1179, 0, 0.8519], ["Al", "4c", 0.1227, 0.4793, 0.3787], ["Se", "2a", 0, 0.7332, 0], ["Se", "4c", 0.2502, 0.7341, 0.7502], ["S", "2b", 0, 0.2471, 0.5]], "relaxed_in": "r²SCAN", "starting_structure": "a calculated one from the Open Quantum Materials Database"}, "values": {"host_band_gap_eV": 2.46, "stable_charges": [0], "transition_levels": []}, "ground_state": {"method": "r²SCAN", "program": "our DFT code", "energy_above_hull_meV_per_atom": 4, "magnetic_order": "none"}, "notes_on_the_results": {"notes": ["Charges from +2 to −2 were calculated, in a supercell of 48 atoms whose images lie 10.3 Å apart. There, at one mean-value k-point, away from Γ, VASP relaxed 16 defect structures with PBEsol, and then, with r²SCAN, the best at each charge that the defect held. A relaxation stops, often at its first step in the second functional, once it is predicted to gain under 4 meV more in the first or 8 meV in the second, and that gain is counted. One that runs out of steps may have up to 50 meV left. The size correction (after Kumagai and Oba) uses a static permittivity of 8.5 to 8.9 by axis. Of two sites it is on the one that is lowest at a charge of 0, by 0.03 eV in PBEsol. Its other charges were started only there, and on another site its levels may differ.", "VASP then ran HSE06 on two of the defect's structures and on the perfect cell, with the atoms held. Those are the states that were stable in r²SCAN or might become so, and the hybrid hasn't tested any other charge. The valence-band top is the perfect cell's highest level, moved by r²SCAN's step from its k-point to the true top, and the gap of 2.5 eV is HSE06's by our DFT code.", "The defect is neutral at every Fermi level, with no level found in the gap. No positive state was found to be stable in the gap. No negative state was found to be stable in the gap (though the crossing (0/−2) lies only 0.30 eV inside the conduction band).", "Counting from the valence-band top, the study from r²SCAN's energies, in the same gap, has no level in the gap.", "At a charge of 0, it has 2 Al at 2.29 Å and 2 Cu at 2.31 Å, where Se had 2 Al at 2.39 Å and 2 Cu at 2.43 Å.", "HSE06 often makes so wide a gap too narrow, by a few tenths of an eV or, in the widest, by over 2 eV, so levels may lie further from one edge or both than is given, and one just inside the true gap may be missed."]}, "run_times": {"this_property": ["Our DFT code, r²SCAN single point (8 atoms, 60 k-points): 9 s on 4 vCPUs (Intel Xeon).", "Our DFT code, HSE06 single point with band energies (8 atoms, 60 k-points, bands at 2 k-points): 64 s on 16 vCPUs (AMD EPYC).", "Our DFT code, r²SCAN single point with band energies (8 atoms, 135 k-points, bands at 4 k-points): 18 s on 4 vCPUs (Intel Xeon 6975P-C).", "Our DFT code, r²SCAN DFPT Γ-point phonons, permittivity and Born charges with their ground state (8 atoms, 96 k-points, further k-points of its own for the field's response): 1.9 min on 4 vCPUs (AMD EPYC 9R45).", "pydefect, finite-size charge corrections, 16 runs: 2 to 3 s each on 4 vCPUs (AMD EPYC), summing to 33 s.", "Its runs, timed or not, include those on the perfect crystal, and the semilocal search for the defect's structures."]}}